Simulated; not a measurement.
{"formula": "TaRuP", "space_group": "Pnma", "property": "Seebeck coefficient against doping and temperature", "of": {"carriers": "electrons"}, "method": {"name": "Boltzmann equation at a constant relaxation time, on r²SCAN's bands with spin–orbit coupling", "program": "The DFT code and BoltzTraP2 26.3.1", "known_error": "In our tests on six undoped semimetals at 300 K, it had the wrong sign in four, and missed the measured coefficients by 9 to 177 μV/K. In later tests with the DFT code on ScAs and WSi₂, whose bands overlap by over 1 eV, it had the right signs, and missed their small coefficients by up to 7 μV/K. Our only test on a doped crystal whose bands overlap by over 0.1 eV in r²SCAN was Cu₃SbSe₄, which is really a semiconductor, and there it missed measured coefficients by up to 340 μV/K."}, "notes": ["BoltzTraP2 interpolated the bands from 773 k-points that symmetry leaves distinct, and misses further points near the edges by about 2 meV.", "Each mass is that of one parabolic band with as many electrons and the same conductivity or Seebeck coefficient. Those are of the electrons alone, and count the undoped crystal's own among them.", "The values without an axis are for grains of all orientations side by side.", "While one sign of carrier conducts, the coefficient depends on how the relaxation time changes with energy, and not on its length. The second set of values has scattering in proportion to the density of states, which in doped crystals missed measurements by more, nearly always falling short, and sometimes had the wrong sign. Among undoped semimetals it had the measured sign in CoSi, NbP, NbAs, TaAs and ScAs, but on r²SCAN's bands not in Fe₂VAl.", "Doping only moves the Fermi level in the static crystal's bands, which is crude at 10²¹ per cm³. Phonon drag and polarons are left out, and whether the crystal can be so doped or so heated isn't calculated."], "caution": "Some of these results are doubtful; see the notes after them.", "values": {"net_doping_per_cm3": [1e+18, 1e+19, 1e+20, 1e+21], "seebeck_coefficient_microvolt_per_K": {"300 K": [-1, -1, -1, -2], "600 K": [-3, -3, -3, -6], "900 K": [-5, -5, -6, -10]}, "seebeck_coefficient_with_scattering_by_density_of_states_microvolt_per_K": {"300 K": [-6, -6, -6, -2], "600 K": [-9, -9, -8, -1], "900 K": [-7, -7, -7, 1]}, "seebeck_coefficient_by_axis_microvolt_per_K": {"a": {"300 K": [-13, -13, -13, -10], "600 K": [-24, -24, -23, -17], "900 K": [-28, -28, -27, -20]}, "b": {"300 K": [4, 4, 4, 3], "600 K": [5, 5, 4, -3], "900 K": [2, 2, 1, -9]}, "c": {"300 K": [19, 19, 18, 11], "600 K": [25, 25, 25, 13], "900 K": [26, 26, 25, 11]}}, "conductivity_over_relaxation_time_1e18_per_ohm_m_s": {"300 K": [77, 77, 77, 78], "600 K": [77, 77, 77, 79], "900 K": [79, 79, 79, 80]}, "conductivity_over_relaxation_time_by_axis_1e18_per_ohm_m_s": {"a": {"300 K": [96, 96, 97, 110], "600 K": [95, 96, 96, 110], "900 K": [94, 94, 95, 100]}, "b": {"300 K": [91, 91, 91, 88], "600 K": [92, 92, 92, 90], "900 K": [95, 95, 95, 95]}, "c": {"300 K": [43, 43, 42, 37], "600 K": [44, 44, 44, 40], "900 K": [47, 47, 46, 44]}}, "undoped_seebeck_coefficient_microvolt_per_K": {"300 K": -1, "600 K": -3, "900 K": -5}, "undoped_seebeck_coefficient_with_scattering_by_density_of_states_microvolt_per_K": {"300 K": -6, "600 K": -9, "900 K": -7}, "undoped_seebeck_coefficient_by_axis_microvolt_per_K": {"a": {"300 K": -13, "600 K": -24, "900 K": -28}, "b": {"300 K": 4, "600 K": 5, "900 K": 2}, "c": {"300 K": 19, "600 K": 25, "900 K": 26}}, "undoped_conductivity_over_relaxation_time_1e18_per_ohm_m_s": {"300 K": 77, "600 K": 77, "900 K": 79}, "undoped_conductivity_over_relaxation_time_by_axis_1e18_per_ohm_m_s": {"a": {"300 K": 96, "600 K": 95, "900 K": 94}, "b": {"300 K": 91, "600 K": 92, "900 K": 95}, "c": {"300 K": 43, "600 K": 44, "900 K": 47}}, "undoped_carriers_of_each_sign_per_cm3": {"300 K": 9.1e+20, "600 K": 1e+21, "900 K": 1.2e+21}, "fermi_level_above_the_conduction_band_bottom_eV": {"300 K": [0.22, 0.22, 0.23, 0.29], "600 K": [0.22, 0.22, 0.23, 0.29], "900 K": [0.22, 0.22, 0.23, 0.29]}, "conductivity_mass_in_electron_masses": {"300 K": [0.55, 0.55, 0.56, 0.66], "600 K": [0.61, 0.62, 0.62, 0.73], "900 K": [0.73, 0.73, 0.74, 0.85]}, "seebeck_mass_in_electron_masses": {"300 K": [1.1, 1.1, 1.1, 1.0], "600 K": [1.1, 1.1, 1.1, 1.1], "900 K": [1.1, 1.1, 1.1, 1.1]}, "highest_power_factor_over_relaxation_time_1e10_W_per_m_K2_s": {"300 K": 0.026, "600 K": 0.31, "900 K": 0.79}, "doping_at_that_power_factor_per_cm3": {"300 K": 1e+21, "600 K": 1e+21, "900 K": 1e+21}, "seebeck_coefficient_at_that_power_factor_microvolt_per_K": {"300 K": -2, "600 K": -6, "900 K": -10}, "overlap_of_these_bands_eV": 0.39}, "structure": {"cell": {"a": 6.301, "b": 3.71, "c": 7.162}, "sites": [["Ta", "4c", 0.0244, 0.25, 0.1718], ["Ru", "4c", 0.1451, 0.25, 0.5636], ["P", "4c", 0.2677, 0.25, 0.8753]], "relaxed_in": "r²SCAN", "starting_structure": "a calculated one from the Materials Project"}, "ground_state": {"method": "r²SCAN", "program": "dft", "energy_above_hull_meV_per_atom": 0, "magnetic_order": "none"}, "notes_on_the_results": {"notes": ["The undoped crystal's own electrons and holes change the coefficient by 10 μV/K or more up to 10²¹ per cm³ at 300 K, up to 10²¹ at 600 K and up to 10²¹ at 900 K, and the second set's often at heavier doping and lower temperature too. Those values hang on the overlap, and on giving electrons and holes the same relaxation time. r²SCAN can close a real gap. HSE06 gives these bands no gap.", "The bands have an overlap of 0.39 eV, against an overlap of 0.46 eV without spin–orbit coupling. A narrow gap or an overlap can change much with the method, and these results with it.", "Within 0.3 eV of their bottom, the conduction bands have minima at a point near k = (0.27, 0, 0) (2 valleys), at a point near k = (0.32, 0, 0.45) (4 valleys, 0.01 eV higher) and at a point near k = (0.2, 0, 0.3) (4 valleys, 0.01 eV higher). Here k is in the reciprocal axes of the conventional cell. Valleys with a barrier of under 15 meV between them count as one.", "If the real crystal has a gap, even HSE06 may leave it too narrow or closed, since the structure was relaxed without one, which can move the bonds that set it.", "The undoped values hang on the overlap, and the coefficient above all on the assumption that electrons and holes have the same relaxation time.", "The highest power factor is sought among the dopings of 10¹⁷ to 10²¹ per cm³ that give the coefficient the carriers' own sign, and leave the Fermi level within 0.5 eV of the overlap. At 300, 600 and 900 K it is still rising at one of those limits. At 300, 600 and 900 K its coefficient is under 100 μV/K in size, so the carriers' own conduction of heat would leave a poor thermoelectric."]}, "run_times": {"this_property": ["r²SCAN+SOC single point with band energies, 5 runs (12 atoms, 320 k-points): from 27 s (bands at 52 k-points) to 64 s (bands at 261 k-points) on 16 vCPUs (AMD EPYC), summing to 3.8 min.", "BoltzTraP2, band interpolation and Boltzmann transport (12 atoms, 14 bands, 773 irreducible k-points): 23 s on 4 vCPUs (Intel Xeon).", "BoltzTraP2, band interpolation and search for valleys (12 atoms, 14 bands, 773 irreducible k-points): 18 s on 4 vCPUs (Intel Xeon).", "Together these used 64 vCPU-minutes."]}}